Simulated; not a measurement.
{"formula": "SrMg5In6", "space_group": "Cmmm", "property": "Bader charges", "method": {"name": "r²SCAN, with Bader's analysis of the density", "program": "our DFT code", "known_error": "In our tests on over 100 crystals, our DFT code's and VASP's mean charges of an element differed by 0.01 e in the median, and by about 0.3 e at most, in perchlorates, where our DFT code's match a calculation with all the electrons."}, "notes": ["Sites are numbered by element in the order of the structure's list, and are given only where an element's atoms differ by 0.05 e or more.", "A Bader charge is not an oxidation state: in a salt it's usually smaller, and in an alloy it also counts how the atoms share the space.", "Our own script averages the atoms' charges, and gives any maximum of the density on a bond between two like atoms of a non-metal or metalloid to those atoms.", "Electrons between the atoms, as in an electride, count as an atom's unless the density has a maximum there."], "values": {"mean_charges_e": {"Sr": 1.21, "Mg": 1.32, "In": -1.3}, "charges_of_unlike_sites_e": {"Mg1": 1.46, "Mg2": 1.15, "Mg3": 1.42, "In1": -1.22, "In2": -1.34}, "mean_basin_volumes_Å3": {"Sr": 19.7, "Mg": 9.5, "In": 37.6}}, "structure": {"cell": {"a": 4.686, "b": 14.117, "c": 8.861}, "sites": [["Sr", "2a", 0, 0, 0], ["Mg", "2d", 0, 0, 0.5], ["Mg", "4i", 0, 0.3207, 0], ["Mg", "4j", 0, 0.3314, 0.5], ["In", "4l", 0, 0.5, 0.2688], ["In", "8n", 0, 0.1717, 0.264]], "relaxed_in": "r²SCAN", "starting_structure": "a calculated one from the Alexandria database"}, "ground_state": {"method": "r²SCAN", "program": "our DFT code", "energy_above_hull_meV_per_atom": 69, "magnetic_order": "none"}, "run_times": {"this_property": ["Our DFT code, r²SCAN single point with Bader charges (12 atoms, 324 k-points): 12 s on 16 vCPUs (AMD EPYC)."]}}